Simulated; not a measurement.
{"formula": "BaGd2PtO5", "space_group": "P4/mbm", "property": "effective masses", "method": {"name": "r²SCAN without spin–orbit coupling or phonons, as the bare bands' conductivity masses, averaged over each edge's carriers at 300 K", "program": "The DFT code and BoltzTraP2 26.3.1", "known_error": "We have no test on magnets, whose masses depend strongly on the functional."}, "notes": ["A carrier's mass is the harmonic mean over directions.", "The distance to the next band is the least at one k-point, among the states within 0.1 eV of the edge.", "Spin–orbit coupling on its heavy atoms can change the masses markedly.", "The moments are held in their order, which a real crystal may have lost at 300 K. Another order, even of nearly the same energy, can halve or double a heavy mass.", "The remaining notes are on the crystal's structure and ground state.", "The gap in r²SCAN is typically 20 to 30% too narrow, by our tests.", "With spin–orbit coupling a gap in r²SCAN is usually too narrow, so it needn't be nearer the real one than the gap without.", "r²SCAN can choose the wrong magnetic order, or give one to a crystal that really has none."], "values": {"electron_mass_mₑ": 1.2, "electron_masses_by_direction_mₑ": {"in the ab plane": 1.1, "along c": 1.7}, "electron_density_of_states_mass_mₑ": 1.3, "effective_density_of_conduction_states_at_300_K_per_cm3": 3.6e+19, "conduction_bottom_at": "M", "distance_to_the_next_conduction_band_of_its_spin_eV": 0.09, "hole_mass_mₑ": 2.3, "hole_masses_by_direction_mₑ": {"in the ab plane": 5.0, "along c": 1.1}, "hole_density_of_states_mass_mₑ": 3.6, "effective_density_of_valence_states_at_300_K_per_cm3": 1.7e+20, "valence_top_at": "Z", "distance_to_the_next_valence_band_of_its_spin_eV": 0.03}, "structure": {"cell": {"a": 6.626, "c": 5.904}, "sites": [["Ba", "2a", 0, 0, 0], ["Gd", "4h", 0.1743, 0.6743, 0.5], ["Pt", "2d", 0, 0.5, 0], ["O", "2b", 0, 0, 0.5], ["O", "8k", 0.3598, 0.8598, 0.2574]], "relaxed_in": "r²SCAN", "starting_structure": "a measured one from the Crystallography Open Database"}, "ground_state": {"method": "r²SCAN", "program": "dft", "energy_above_hull_meV_per_atom": 0, "magnetic_order": "antiferromagnetic"}, "run_times": {"this_property": ["r²SCAN single point with band energies, 5 runs (18 atoms, 144 k-points, spin-polarised): from 68 s (bands at 320 k-points) to 3.0 min (bands at 270 k-points) on 16 vCPUs, summing to 9.8 min.", "BoltzTraP2, band interpolation and Boltzmann transport (18 atoms, 18 bands, 532 irreducible k-points): 10 s on 4 vCPUs (AMD EPYC).", "Together these used 2.6 vCPU-hours."]}}